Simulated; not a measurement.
{"formula": "C16H10Br2F4N6O2", "space_group": "P-1", "property": "band gap", "method": {"name": "HSE06, without phonons or spin–orbit coupling, but for the values that name the coupling", "program": "dft", "known_error": ""}, "notes": ["Coordinates of k are in the reciprocal axes of the conventional cell."], "structure": {"cell": {"a": 4.987, "b": 5.652, "c": 16.213, "alpha": 98.03, "beta": 91.61, "gamma": 104.33}, "sites": [["C", "2i", -0.0033, 0.0555, 0.4201], ["C", "2i", 0.0529, 0.6241, 0.8689], ["C", "2i", 0.1538, 0.4355, 0.8269], ["C", "2i", 0.1398, 0.8304, 0.5194], ["C", "2i", 0.1382, 0.8845, 0.4385], ["C", "2i", 0.1781, 0.4344, 0.0742], ["C", "2i", 0.36, 0.9068, 0.8091], ["C", "2i", 0.4589, 0.718, 0.7664], ["H", "2i", 0.0687, 0.2457, 0.8361], ["H", "2i", 0.1832, 0.0731, 0.0541], ["H", "2i", 0.4287, 0.2708, 0.0011], ["H", "2i", 0.4473, 0.0976, 0.8016], ["H", "2i", 0.3761, 0.2408, 0.2756], ["O", "2i", 0.2718, 0.6507, 0.0619], ["N", "2i", 0.1548, 0.8601, 0.8596], ["N", "2i", 0.2708, 0.2437, 0.0406], ["N", "2i", 0.3566, 0.4824, 0.7747], ["Br", "2i", 0.328, 0.7377, 0.3562], ["F", "2i", -0.0152, 0.1096, 0.3429], ["F", "2i", 0.2757, 0.67, 0.5407]], "relaxed_in": "r²SCAN+rVV10", "starting_structure": "a measured one from the Crystallography Open Database"}, "values": {"band_gap_eV": 3.97, "gap_type": "indirect", "valence_top_at": "zone-boundary point k = (0.5, 0, 0)", "conduction_bottom_at": "zone-boundary point k = (0, 0.5, −0.5)", "least_direct_gap_eV": 4.11, "least_direct_gap_at": "Γ", "band_gap_with_spin_orbit_eV": 3.97}, "ground_state": {"method": "r²SCAN+rVV10", "program": "dft", "energy_above_hull_meV_per_atom": 302, "band_gap_eV": 2.76, "magnetic_order": "none"}, "notes_on_the_results": {"notes": ["Spin–orbit coupling doesn't change the gap in r²SCAN on this structure, and so is taken not to change HSE06's.", "The remaining notes are on the crystal's structure and ground state.", "Its volume ends 8% smaller than in the measured structure from which it began. The calculation leaves out thermal and zero-point expansion."]}, "run_times": {"this_property": ["HSE06 single point with band energies (40 atoms, 24 k-points, bands at 5 k-points): 30 s on 32 vCPUs (AMD EPYC).", "r²SCAN single point, 2 runs (40 atoms): 7 s (24 k-points) and 17 s (112 k-points) on 16 vCPUs (AMD EPYC).", "r²SCAN single point with band energies, 3 runs (40 atoms, 24 k-points): from 9 s (bands at 15 k-points) to 25 s (bands at 96 k-points) on 16 vCPUs, summing to 47 s.", "r²SCAN+SOC single point with band energies (40 atoms, 24 k-points, with a search for the band edges over many further k-points): 18 s on 16 vCPUs (AMD EPYC).", "Together these used 40 vCPU-minutes.", "Of these, the runs added for a study of the band edges with spin–orbit coupling (methods run: r²SCAN, r²SCAN+SOC) used 24 vCPU-minutes.", "A calculation may also rest on runs that weren't added for it."]}}